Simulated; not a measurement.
{"formula": "BaSn2Sb2", "space_group": "I4/mmm", "property": "orbital make-up of the electronic states", "method": {"name": "r²SCAN+rVV10, with Löwdin's projections of the states", "program": "our DFT code", "known_error": "In our tests on 61 crystals, our DFT code and VASP agreed within 0.05 eV on a centre and 1 point on a share nine times in ten, but another choice of orbitals often changes a share by 10 to 60% of itself, and typically moves a centre by 0.1 eV, or by 0.3 for an early metal's d and 0.7 for a metal's p."}, "notes": ["Our DFT code projects the states on free atoms' orbitals, made orthogonal by Löwdin's method, and our own script averages over energy, so counts and shares are approximate.", "A shell's centre is the mean energy of the middle 80% of its filled states, over all its element's atoms, and its marks are the means around their 10% and 90% points. Its count includes its share of the bonds, so a formally empty shell has one too.", "Energies are from the Fermi level, and states are counted down to −17 eV. A shell may have gaps between its marks, so its centre is a mean and needn't be a level. Weight in a distant band can pull a mark far out, and the centre too.", "Densities of states are of both spins, and are converged to about 5%, except beside narrow peaks and in dips. Those at the Fermi level are averaged over about 0.1 eV, so beside a steep edge they take in its tail.", "The rest of the states lies in shells that aren't named, such as most elements' outer s, or in no orbital, as between the atoms. Most metals' empty p shells aren't projected on, so their neighbours' counts and shares take in part of that weight.", "The empty d shell of Ba is projected on for the shares, and not for the counts.", "The d shell of Ba is wide enough to take in part of the neighbours' states, so its weight at the Fermi level can be too high.", "These states are calculated without spin–orbit coupling, which would split Ba 5p, Sb 5p and Sn 5p."], "caution": "The crystal's structure or ground state is in some doubt; see the notes after the results.", "values": {"filled_shells": {"Ba 5p": {"electrons_per_atom": 6.0, "centre_eV": -14.31, "lower_mark_eV": -14.4, "upper_mark_eV": -14.0}, "Sn 5s": {"electrons_per_atom": 1.6, "centre_eV": -7.36, "lower_mark_eV": -10.5, "upper_mark_eV": -2.3}, "Sn 5p": {"electrons_per_atom": 2.6, "centre_eV": -3.56, "lower_mark_eV": null, "upper_mark_eV": -1.1}, "Sb 5s": {"electrons_per_atom": 1.7, "centre_eV": -9.17, "lower_mark_eV": -10.8, "upper_mark_eV": -4.3}, "Sb 5p": {"electrons_per_atom": 3.7, "centre_eV": -2.55, "lower_mark_eV": -6.3, "upper_mark_eV": -0.7}}, "states_at_the_fermi_level_per_eV_per_atom": 0.5, "mean_states_per_eV_per_atom_in_ranges_from_the_fermi_level": {"−1.5 to 0 eV": 0.47, "−0.3 to 0 eV": 0.44, "0 to 0.3 eV": 0.44, "0 to 1.5 eV": 0.48}, "shares_at_the_fermi_level_percent": {"Sb 5p": 43, "Sn 5s": 18, "Sn 5p": 17, "Ba 5d": 14, "Sb 5s": 4, "the rest": 5}, "states_at_the_fermi_level_per_eV_per_atom_of_its_element": {"Ba 5d": 0.35, "Sn 5s": 0.22, "Sn 5p": 0.21, "Sb 5s": 0.045, "Sb 5p": 0.54}}, "structure": {"cell": {"a": 5.773, "c": 9.837}, "sites": [["Ba", "2a", 0, 0, 0], ["Sn", "4e", 0, 0, 0.3505], ["Sb", "4d", 0, 0.5, 0.25]], "relaxed_in": "r²SCAN+rVV10", "starting_structure": "a calculated one from the Alexandria database"}, "ground_state": {"method": "r²SCAN+rVV10", "program": "our DFT code", "energy_above_hull_meV_per_atom": 91, "magnetic_order": "none"}, "notes_on_the_results": {"notes": ["Part of Sn 5p lies far down, among the s bands, which pull its lower mark down to −9.1 eV, so that isn't given as a value.", "Within 1.5 eV of the Fermi level the density of states, per eV and atom and averaged over about 0.1 eV, is highest (0.83) at the upper end of that range. Within 1.5 eV of the Fermi level it is lowest (0.28) at +0.45 eV.", "The remaining notes are on the crystal's structure and ground state.", "Another structure of this formula, one from Alexandria in space group R-3m, lies 89 meV per atom below the crystal."]}, "run_times": {"this_property": ["Our DFT code, r²SCAN+rVV10 single point with density of states, 2 runs (5 atoms, 7×7×7 k-mesh, 14×14×14 k-mesh for the density of states): 13 s each on 16 vCPUs (Intel Xeon).", "Of these, the runs added for the analysis of the shells (methods run: r²SCAN+rVV10) used 3.5 vCPU-minutes.", "Of these, the runs added for the analysis of the Fermi level (methods run: r²SCAN+rVV10) used 3.5 vCPU-minutes.", "A calculation may also rest on runs that weren't added for it."]}}